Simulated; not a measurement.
{"material": "amorphous Ge₁₁Te₈₉", "family": "selector and phase-change alloys", "design": {"base": "Te", "second": "Ge", "second_percent": 11, "third": null, "third_percent": 0, "fourth": null, "fourth_percent": 0}, "nominal_atomic_percent": {"Ge": 11.0, "Te": 89.0}, "method": "One cell of this glass, which learned potentials quenched from the melt and DFT then relaxed. One cell's values scatter about the glass's. The melts were cooled under a load, which was chosen to bring six trial glasses near their measured densities. So fast a quench leaves more disorder than a real glass has, and the composition may really crystallise or unmix. The cells were relaxed in r²SCAN+rVV10 at one k-point, without spin, first by VASP and then more tightly by our DFT code, which moved this cell's atoms by up to 0.65 Å. The density, the neighbours, the spectrum and HSE06's levels are our DFT code's, of the cells as it left them. The moduli, the formation energy and any dielectric constant are VASP's, of the cells as VASP had left them. A cell counts as relaxed if no force is over 0.15 eV/Å. A learned potential proposes how the ions follow a strain or a field, and directions in which it slides are pinned. That can leave one cell's modulus a fifth too high. The moduli are Voigt's averages, an upper bound. Neighbours are counted within 0.4 Å of the sum of their covalent radii but not across four-membered rings, and their means are over the atoms. The mean bond length averages each kind of bond's median. The formation energy is from the elements' crystals and molecules, whose runs had their own cutoff and k-meshes, with no correction. The electrons' responses are plain r²SCAN's. The spectrum is our DFT code's, of independent electrons on a 2×2×2 mesh, with the empty bands raised by HSE06's shift. Tauc's line is fitted where α is 100,000 to 400,000 per cm. The index is at 1550 nm, from that spectrum alone. The index leaves out the defects' absorption, below the Tauc gap or under 0.25 eV in r²SCAN. A nearly gapless cell's index can be a fifth from the others'.", "check_against_measurements": {"summary": "Against measurements on chalcogenide films and glasses, this method's mean error, and its root-mean-square error in a change, were: density 3% low and 4% (32 cases, and 1 with no value); Young's modulus 14% low and 20% (32 cases); index 7% high and 11% (18 cases); dielectric constant κ 4% high and 24% (8 cases, and 2 with no value); Tauc gap 22% low and 29% (27 cases). Over amorphous materials of all sorts, they were 1% high and 2% for 50 bond lengths, and 1% high and 13% for 53 coordination numbers. Between like materials the Tauc gap did no better than predicting no change. There were too few cases to judge dielectric constant κ. No formation energy or thermal conductivity was compared. The check didn't have our DFT code's relaxation, spectra and levels, so the errors with those are untested.", "properties": {"density": {"bar": "met", "least_change_taken_as_resolved": "10%"}, "Young's modulus": {"bar": "missed, with an error in a change of 20%, against a bar of 13% and 44% for predicting no change", "least_change_taken_as_resolved": "22%"}, "refractive index": {"bar": "missed, with an error in a change of 11%, against a bar of 3.5% and 22% for predicting no change", "least_change_taken_as_resolved": "13%"}, "mean bond length": {"bar": "missed, with an error in a change of 2.7% among films, against a bar of 2% and 22% for predicting no change", "least_change_taken_as_resolved": "4%"}, "mean coordination number": {"bar": "missed, with an error in a change of 13% (15% among films), against a bar of 10% and 69% for predicting no change", "least_change_taken_as_resolved": "17%"}}, "failed": {"Tauc gap, between like materials": "an error in a change of 29%, against a bar of 9% and 24% for predicting no change"}}, "atoms_in_the_cell": {"Ge": 11, "Te": 89}, "density_g_per_cm3": 5.641, "youngs_modulus_gpa": null, "mean_coordination": 2.46, "mean_bond_length_angstrom": 2.776, "formation_energy_ev_per_atom": 0.109, "refractive_index": null, "tauc_gap_ev": 0.538, "bulk_modulus_gpa": null, "shear_modulus_gpa": null, "hse06_gap_between_levels_at_gamma_ev": null, "failures": ["It gave no response to a field. As VASP had left it, its gap in r²SCAN is under 0.25 eV, which is too narrow for a finite field."], "structure_from_the_learned_potential": {"cubic_cell_side_angstrom": 15.161, "positions_angstrom": {"Ge": [[6.973, 11.373, 14.521], [3.696, 4.888, 13.395], [0.6, 6.787, 8.711], [12.949, 1.983, 1.167], [4.508, 3.425, 6.643], [6.643, 6.699, 4.806], [1.602, 11.471, 8.602], [8.044, 4.772, 13.296], [14.756, 7.118, 1.155], [3.414, 14.825, 6.605], [9.715, 1.117, 14.399]], "Te": [[4.739, 5.829, 7.544], [11.098, 3.418, 2.353], [6.025, 3.49, 10.567], [12.275, 13.491, 12.373], [10.724, 3.03, 6.892], [7.016, 9.998, 5.594], [14.418, 4.49, 9.079], [8.0, 6.082, 7.093], [2.53, 13.836, 9.046], [1.213, 3.734, 0.893], [4.399, 8.534, 13.686], [7.666, 8.202, 9.429], [6.547, 6.386, 1.117], [0.573, 11.262, 6.163], [12.745, 12.685, 3.579], [13.962, 9.196, 13.454], [4.835, 0.752, 3.791], [1.895, 4.092, 11.679], [0.374, 14.51, 14.929], [4.333, 2.713, 14.634], [11.685, 9.676, 1.822], [10.756, 6.345, 6.524], [5.636, 5.941, 11.981], [10.696, 14.761, 9.018], [0.342, 0.32, 10.823], [9.214, 0.838, 11.865], [0.152, 5.238, 3.042], [3.023, 2.256, 8.507], [3.605, 9.719, 8.84], [14.141, 8.791, 8.162], [12.711, 12.853, 9.647], [12.043, 6.955, 1.374], [12.681, 11.827, 6.212], [10.279, 9.013, 9.565], [1.921, 13.29, 4.83], [12.704, 3.305, 4.98], [13.095, 0.982, 12.112], [8.762, 7.121, 14.434], [8.803, 7.515, 3.24], [14.877, 9.325, 2.803], [3.037, 15.155, 1.627], [3.208, 8.863, 5.564], [6.898, 3.723, 1.721], [1.713, 6.364, 6.274], [11.742, 14.931, 0.253], [10.988, 10.765, 14.515], [4.839, 12.893, 13.988], [2.872, 6.656, 15.111], [15.007, 10.636, 10.351], [8.045, 12.588, 11.589], [11.621, 6.97, 13.383], [6.619, 1.681, 12.825], [4.692, 11.418, 4.932], [4.038, 10.883, 11.532], [3.841, 12.516, 1.445], [15.001, 11.981, 1.223], [1.22, 10.598, 14.338], [8.948, 4.863, 10.679], [6.805, 2.166, 6.513], [7.706, 9.939, 12.469], [10.449, 3.598, 14.588], [6.808, 13.5, 3.178], [1.966, 7.367, 10.938], [12.787, 0.306, 4.475], [2.327, 1.493, 12.722], [11.303, 6.488, 10.556], [9.805, 14.993, 5.919], [9.77, 12.155, 5.831], [5.839, 13.505, 6.869], [9.102, 12.018, 8.693], [14.011, 3.619, 14.577], [14.826, 1.032, 2.722], [14.218, 7.019, 5.583], [8.945, 0.088, 3.226], [10.638, 8.735, 5.128], [12.112, 2.035, 9.215], [7.842, 4.209, 4.358], [1.06, 13.095, 12.602], [7.462, 0.356, 0.306], [9.14, 12.708, 0.201], [6.46, 10.919, 8.412], [2.471, 8.892, 2.897], [3.258, 3.11, 4.373], [5.334, 13.272, 10.718], [6.441, 0.473, 8.796], [5.88, 9.629, 1.045], [0.669, 3.021, 7.216], [14.947, 6.699, 12.51], [8.021, 10.314, 2.875]]}}, "structure_relaxed_by_dft": {"cubic_cell_side_angstrom": 15.295, "positions_angstrom": {"Ge": [[6.839, 11.305, 14.563], [3.746, 4.835, 13.546], [0.762, 6.795, 8.67], [12.981, 2.018, 1.152], [4.777, 3.644, 6.757], [6.707, 7.645, 4.669], [1.591, 11.474, 8.758], [8.174, 4.602, 13.418], [14.848, 7.226, 1.091], [3.499, 14.918, 6.759], [9.818, 1.044, 14.33]], "Te": [[4.545, 5.937, 7.919], [11.309, 3.551, 2.495], [6.061, 3.902, 10.603], [12.338, 13.334, 12.314], [10.994, 3.205, 7.008], [7.266, 10.314, 5.297], [14.807, 4.426, 9.056], [7.811, 6.707, 7.096], [2.612, 13.831, 9.238], [1.068, 3.752, 0.616], [4.496, 8.522, 14.274], [7.458, 8.499, 9.478], [6.391, 5.648, 1.178], [0.614, 11.435, 6.258], [13.076, 12.917, 3.796], [13.912, 8.864, 13.338], [4.398, 0.808, 4.321], [2.158, 3.989, 11.642], [0.233, 14.454, 15.096], [4.33, 2.667, 14.833], [11.844, 9.782, 1.619], [10.56, 6.875, 6.812], [5.692, 6.131, 12.391], [10.979, 14.928, 9.024], [0.309, 0.273, 10.965], [9.115, 0.732, 11.787], [0.178, 5.2, 2.828], [3.297, 2.045, 8.347], [3.651, 9.813, 8.997], [14.421, 8.74, 7.921], [12.9, 12.828, 9.615], [12.152, 7.039, 1.438], [12.847, 11.975, 6.374], [10.112, 9.21, 9.777], [1.909, 13.629, 5.062], [12.794, 3.635, 4.881], [13.136, 0.69, 12.213], [8.538, 6.734, 15.064], [9.009, 7.506, 3.245], [15.156, 9.217, 3.038], [2.686, 14.944, 1.115], [3.403, 9.228, 5.683], [7.359, 3.323, 2.303], [2.054, 6.493, 6.356], [11.721, 15.091, 0.331], [10.273, 10.043, 14.495], [4.778, 12.883, 14.097], [2.759, 6.555, 15.259], [15.081, 10.551, 10.42], [8.162, 13.053, 11.846], [11.579, 7.073, 13.356], [6.603, 1.788, 12.996], [4.796, 11.617, 4.845], [4.142, 10.942, 11.703], [3.863, 12.474, 1.451], [15.251, 11.61, 1.352], [1.186, 10.5, 14.434], [8.726, 4.864, 10.755], [7.174, 2.627, 6.715], [7.831, 10.148, 12.442], [10.546, 3.509, 14.417], [7.005, 13.73, 3.174], [2.001, 7.39, 10.973], [12.932, 0.401, 4.51], [2.273, 1.414, 12.826], [11.404, 6.856, 10.539], [9.994, 15.202, 6.083], [9.966, 12.39, 6.018], [6.059, 13.99, 6.981], [9.027, 12.35, 8.889], [13.915, 3.585, 14.556], [14.901, 1.11, 2.672], [14.514, 7.023, 5.566], [9.199, 0.061, 3.288], [10.75, 8.886, 4.901], [12.415, 2.015, 9.099], [8.133, 4.457, 4.769], [0.992, 13.02, 12.871], [7.502, 0.534, 0.137], [9.088, 12.503, 0.021], [6.483, 11.343, 8.401], [2.581, 8.589, 3.128], [3.441, 3.358, 4.499], [5.289, 13.434, 10.871], [6.358, 0.528, 9.086], [6.07, 9.702, 1.206], [0.883, 3.035, 7.149], [15.148, 6.491, 12.444], [8.348, 11.245, 2.743]]}}, "structure_as_vasp_had_left_it": {"cubic_cell_side_angstrom": 15.277, "positions_angstrom": {"Ge": [[6.789, 11.342, 14.538], [3.716, 4.826, 13.56], [0.765, 6.735, 8.564], [12.9, 1.998, 1.203], [4.695, 3.563, 6.663], [6.747, 7.661, 4.643], [1.564, 11.434, 8.791], [8.111, 4.647, 13.35], [14.867, 7.266, 1.116], [3.408, 14.802, 6.608], [9.718, 1.056, 14.304]], "Te": [[4.498, 5.925, 7.711], [11.3, 3.531, 2.647], [6.056, 3.93, 10.509], [12.312, 13.316, 12.432], [11.053, 3.226, 7.104], [7.312, 10.319, 5.308], [14.783, 4.408, 9.023], [7.868, 6.694, 7.043], [2.492, 13.845, 9.134], [1.0, 3.739, 0.601], [4.438, 8.54, 14.231], [7.493, 8.478, 9.418], [6.42, 5.639, 1.146], [0.608, 11.212, 6.292], [13.013, 12.86, 3.838], [13.906, 8.862, 13.293], [4.661, 0.778, 4.12], [2.1, 3.927, 11.699], [0.515, 14.512, 15.13], [4.257, 2.686, 14.936], [11.948, 9.756, 1.38], [10.645, 6.83, 6.747], [5.635, 6.119, 12.328], [10.964, 14.912, 9.121], [0.274, 0.254, 11.036], [8.983, 0.76, 11.743], [0.231, 5.228, 2.83], [3.239, 2.053, 8.312], [3.676, 9.817, 8.992], [14.34, 8.653, 7.887], [12.88, 12.807, 9.729], [12.172, 6.998, 1.376], [12.886, 11.93, 6.443], [10.133, 9.255, 9.766], [1.89, 13.263, 4.894], [12.872, 3.572, 4.977], [13.113, 0.702, 12.328], [8.523, 6.789, 14.995], [9.051, 7.589, 3.199], [15.08, 9.29, 3.041], [2.894, 15.044, 1.711], [3.453, 9.213, 5.6], [7.404, 3.316, 2.265], [2.021, 6.419, 6.24], [11.619, 15.071, 0.326], [10.24, 10.018, 14.292], [4.745, 12.952, 14.108], [2.765, 6.558, 0.008], [15.078, 10.514, 10.491], [8.055, 13.098, 11.826], [11.631, 7.032, 13.278], [6.511, 1.83, 12.99], [4.803, 11.6, 4.808], [4.094, 10.96, 11.665], [4.07, 12.508, 1.564], [15.243, 11.892, 1.419], [1.184, 10.584, 14.556], [8.722, 4.884, 10.678], [7.129, 2.609, 6.687], [7.716, 10.173, 12.39], [10.459, 3.517, 14.443], [7.132, 13.683, 3.074], [2.041, 7.28, 10.87], [12.99, 0.351, 4.607], [2.229, 1.384, 12.995], [11.419, 6.864, 10.459], [9.98, 15.209, 6.135], [9.99, 12.388, 6.079], [6.015, 13.93, 6.924], [9.019, 12.351, 8.902], [13.758, 3.616, 14.6], [14.87, 1.07, 2.672], [14.293, 7.078, 5.517], [9.325, 0.034, 3.335], [10.775, 8.912, 4.922], [12.399, 2.016, 9.277], [8.162, 4.435, 4.754], [0.965, 12.979, 12.862], [7.368, 0.55, 0.111], [9.099, 12.438, 15.267], [6.468, 11.326, 8.384], [2.552, 8.803, 3.018], [3.508, 3.305, 4.328], [5.175, 13.468, 10.805], [6.298, 0.526, 9.02], [6.03, 9.685, 1.174], [0.773, 2.874, 7.153], [15.166, 6.487, 12.401], [8.408, 11.117, 2.727]]}}, "notes_on_the_results": {"why_null": "Values of hse06_gap_between_levels_at_gamma_ev and refractive_index that aren't known to be sound are left out. Values of youngs_modulus_gpa, bulk_modulus_gpa and shear_modulus_gpa that aren't known to be sound are left out."}, "run_times": ["melt and quench on a learned NEP in LAMMPS, and an anneal on PET-MAD-S 1.6, 6 runs (100 atoms): 949 to 1,029 s each on 4 vCPUs (AMD EPYC).", "r²SCAN+rVV10 relaxation in our DFT code, 6 runs (100 atoms): 89 to 582 s each on 8 vCPUs (AMD EPYC, Intel Xeon).", "r²SCAN optical spectrum and HSE06 levels in our DFT code, 6 runs (100 atoms): 130 to 302 s each on 16 vCPUs (AMD EPYC, Intel Xeon)."]}